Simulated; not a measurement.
{"formula": "BaCuMnTe3", "space_group": "Cmcm", "property": "magnetic ground state among collinear orders", "method": {"name": "r²SCAN+rVV10", "program": "dft", "known_error": "On metals of V to Ni other than oxides and halides in our tests, it told rightly whether a magnet has a net moment or is an antiferromagnet in 82 of 96, made strong magnets' net moments 14% too large on average, and gave moments to 13 of 22 that have no magnetic order. Its competing phases and elements may have used any of our builds. Put on one zero, their energies agreed within 0.13 meV per atom in nine of ten, but about one magnetic run in fifty ended in another state."}, "notes": ["The moments are spins alone, and a site's is that within a sphere whose radius is about 0.4 of its atom's shortest bond.", "A label such as Te1 counts that element's sites, in the structure's order.", "The values with spin–orbit coupling rest on a further run, with no atom moved and the spins started along c. All the others leave it out.", "The polarisation is averaged over about 0.1 eV.", "Moments that are too large can reverse the polarisation's sign, as they do in iron.", "In our tests, without rVV10, r²SCAN made most magnetic metals' net moments too large, a few by over half. A weak moment can be several times too large, and even a large one may not be real."], "caution": "Some of these results are doubtful; see the notes after them.", "structure": {"cell": {"a": 4.327, "b": 14.076, "c": 10.937}, "sites": [["Ba", "4c", 0, 0.2447, 0.25], ["Cu", "4c", 0, 0.5424, 0.25], ["Mn", "4a", 0, 0, 0], ["Te", "4c", 0, 0.9415, 0.25], ["Te", "8f", 0, 0.3669, 0.5421]], "relaxed_in": "r²SCAN+rVV10", "starting_structure": "a calculated one from the Alexandria database"}, "values": {"magnetic_order": "ferromagnetic", "kind_of_order_is_decided_in_this_method": true, "net_moment_μB_per_formula_unit": 4.07, "magnetisation_T": 0.28, "site_moments_μB": {"Cu": -0.05, "Mn": 4.26, "Te1": -0.06, "Te2": -0.06}, "spin_polarisation_at_fermi_level_percent": 78, "with_spin_orbit": {"sizes_of_spin_moments_μB": {"Mn": 4.27}, "net_spin_moment_μB_per_formula_unit": 4.18}, "without_it_on_the_same_k_points": {"sizes_of_spin_moments_μB": {"Mn": 4.26}, "net_spin_moment_μB_per_formula_unit": 4.07}, "list_of_orders": [{"order": "parallel spins", "energy_meV_per_magnetic_atom": 0}, {"order": "spins opposed in none of the Mn–Mn pairs at 4.33 Å, half at 5.47 Å and none at 7.36 Å", "energy_meV_per_magnetic_atom": 16.1}, {"order": "spins opposed in none of the Mn–Mn pairs at 4.33 Å, all at 5.47 Å and none at 7.36 Å", "energy_meV_per_magnetic_atom": 23}, {"order": "spins opposed in none of the Mn–Mn pairs at 4.33 Å, none at 5.47 Å and all at 7.36 Å", "energy_meV_per_magnetic_atom": 47}]}, "ground_state": {"method": "r²SCAN+rVV10", "program": "dft", "energy_above_hull_meV_per_atom": 55}, "notes_on_the_results": {"notes": ["By their coarse meshes of k-points, the list's energies can be several meV off.", "The pairs that Te bridges at over 140° are Mn–Te–Mn at 5.47 Å (146°).", "This is the lowest state found from nine collinear starts. The list's distances and energies, per Mn, are from rougher runs with fewer k-points, on the structure relaxed from parallel spins. With the two compared states relaxed and with the full k-points, the best other state (spins opposed in none of the pairs at 4.33 Å, all at 5.47 Å and none at 7.36 Å) lies 16.5 meV per Mn higher. The list leaves out further states, from +47 up.", "The best other state, which lay at +23 meV per Mn in the rougher runs, has relaxed into a structure that differs from the ground state's by a strain of up to 1.8%. A start with parallel spins that is relaxed from there reaches no clearly lower form.", "It isn't a half-metal: the minority spin has a gap of 0.72 eV, but the Fermi level lies 0.20 eV below it."]}}